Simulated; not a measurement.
{"formula": "Mg4Ag", "space_group": "I4/mmm", "property": "plasma frequency and Fermi velocity", "method": {"name": "r²SCAN", "program": "The DFT code and BoltzTraP2 26.3.1", "known_error": "In our tests on 28 metals, its plasma frequencies missed the measured ones by 13% in the median and were mostly too high, most of all in the magnets Fe and FeSn, at 1.7 and 2.6 times the measured."}, "notes": ["BoltzTraP2 interpolated the bands from 870 irreducible k-points. The sums over the Fermi surface are at 300 K, without spin–orbit coupling. The plasma frequency is Drude's, unscreened. All electrons are taken to have one mean free path λ, which isn't calculated. Correlations that make electrons heavier are left out."], "values": {"plasma_frequency_eV": 7.12, "rms_fermi_velocity_1e5_m_per_s": 11.4, "resistivity_times_mean_free_path_1e-16_ohm_m2": 11.6, "lowest_plasma_frequency_eV": 7.02, "highest_plasma_frequency_eV": 7.3, "resistivity_times_mean_free_path_along_best_axis_1e-16_ohm_m2": 11.3, "resistivity_times_mean_free_path_along_worst_axis_1e-16_ohm_m2": 11.7}, "structure": {"cell": {"a": 3.367, "c": 18.191}, "sites": [["Mg", "4e", 0, 0, 0.196], ["Mg", "4e", 0, 0, 0.4136], ["Ag", "2a", 0, 0, 0]], "relaxed_in": "r²SCAN", "starting_structure": "a calculated one from the Alexandria database"}, "ground_state": {"method": "r²SCAN", "program": "dft", "energy_above_hull_meV_per_atom": 34, "magnetic_order": "none"}, "notes_on_the_results": {"notes": ["The plasma frequency is 7.02 eV in the ab plane and 7.30 along c, with a root mean square of 7.12. On their own k-mesh, these sums have 0.31 states per eV and atom at the Fermi level.", "The resistivity times λ is 11.7 × 10⁻¹⁶ Ω m² in the ab plane and 11.3 along c, with a harmonic mean of 11.6.", "The remaining notes are on the crystal's structure and ground state.", "The crystal's relaxation began in space group Immm with 5 atoms in the primitive cell, and ended within 0.03 Å of the higher symmetry of space group I4/mmm."]}, "run_times": {"this_property": ["r²SCAN single point with band energies, 4 runs (5 atoms, 480 k-points): from 17 s (bands at 346 k-points) to 21 s (bands at 320 k-points) on 4 vCPUs (Intel Xeon), summing to 75 s.", "r²SCAN single point with band energies (5 atoms, 480 k-points, bands at 870 k-points): 11 s on 16 vCPUs (AMD EPYC).", "BoltzTraP2, band interpolation and Boltzmann transport, 3 runs (5 atoms): from 8 s (4 bands, 130 irreducible k-points) to 12 s (5 bands, 870 irreducible k-points) on 4 vCPUs (AMD EPYC), summing to 32 s.", "Together these used 10 vCPU-minutes."]}}